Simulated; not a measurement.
{"formula": "AuCl", "space_group": "I4_1/amd", "property": "spin–orbit splittings at the band edges", "method": {"name": "r²SCAN with spin–orbit coupling", "program": "dft", "known_error": "In our tests on 11 semiconductors with no atom heavier than tellurium, r²SCAN's split-off energies were typically 5% under the measured ones (in Carrier and Wei, arXiv:cond-mat/0403409), while its gaps are usually too narrow, and its spin splittings have had only one test against measurement (Sakano et al., arXiv:1205.3005)."}, "notes": ["The bands, and so the gap, were made self-consistent with spin–orbit coupling, with no atom moved.", "The crystal has an inversion, which with time reversal keeps every level twofold, so no band's spins are split.", "The remaining notes are on the crystal's structure and ground state.", "In our tests on compounds of Rh, Ir, Pd, Pt or Au with oxygen or a halogen, the gap in r²SCAN+rVV10 was typically 30 to 50% narrower than HSE06's, which may itself be too wide.", "With spin–orbit coupling a gap in r²SCAN+rVV10 is usually too narrow, so it needn't be nearer the real one than the gap without."], "caution": "Some of these results are doubtful; see the notes after them.", "values": {"r²SCAN_gap_without_the_coupling_eV": 1.78, "r²SCAN_gap_with_the_coupling_eV": 1.42, "valence_top_at": "Γ", "conduction_bottom_at": "Γ", "valence_spin_splitting_meV": 0, "valence_spin_splitting_coefficient_α_eV_Å": 0, "conduction_spin_splitting_meV": 0, "conduction_spin_splitting_coefficient_α_eV_Å": 0}, "structure": {"origin_choice": 2, "cell": {"a": 6.723, "c": 8.588}, "sites": [["Au", "8c", 0, 0, 0], ["Cl", "8e", 0, 0.25, 0.1844]], "relaxed_in": "r²SCAN+rVV10", "starting_structure": "a calculated one from the Materials Project"}, "ground_state": {"method": "r²SCAN+rVV10", "program": "dft", "energy_above_hull_meV_per_atom": 9, "magnetic_order": "none"}, "notes_on_the_results": {"notes": ["Without the coupling, the valence edge at Γ has three levels within 663 meV. With it, the second pair of levels there lies 620 meV lower than the first, and the third 1.05 eV lower. The closest fit to one threefold level has a split-off energy of 569 meV. That doesn't count as a value, since levels so far apart may be unrelated, and fit by chance.", "Without the coupling, the conduction edge isn't a threefold level that lies clear of the other bands, so it gets no split-off energy."]}, "run_times": {"this_property": ["r²SCAN single point, 2 runs (8 atoms): 6 s (75 k-points) and 8 s (192 k-points) on 4 vCPUs (AMD EPYC).", "r²SCAN single point with band energies, 2 runs (8 atoms, 75 k-points): 6 s (bands at 3 k-points) and 9 s (bands at 59 k-points) on 4 vCPUs (AMD EPYC).", "r²SCAN+SOC single point with band energies (8 atoms, 75 k-points, with a search for the band edges over many further k-points): 10 s on 16 vCPUs (AMD EPYC).", "Together these used 4.6 vCPU-minutes."]}}